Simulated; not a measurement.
{"formula": "MnP4", "space_group": "Cc", "property": "point defect", "of": {"defect": "C on P's site", "site": ["P", "4a", 0.2885, 0.0555, 0.5215]}, "method": {"name": "r²SCAN supercell at one k-point, searched from several starting structures in PBEsol, corrected for its size, and set against HSE06's band edges", "program": "VASP 6.6.1, with our DFT code for the band edges and the permittivity, and pydefect 0.10.1 for the correction", "known_error": "Twenty-four acceptors' levels were 0.26 eV from measured ones on average, and mostly too deep; formation energies were 0.5 eV off for Schottky and Frenkel pairs, nearly all in halides, and a like calculation of neutral oxygen vacancies was 0.8 eV off."}, "notes": ["Only the nearest neighbours are listed, so longer bonds may be left out."], "caution": "Some of these results are doubtful; see the notes after them.", "values": {"host_band_gap_eV": 1.72, "stable_charges": [0, -1], "transition_levels": [{"charges": "0/-1", "above_valence_band_eV": 1.03, "below_conduction_band_eV": 0.69}], "formation_energy_with_fermi_level_at_valence_band_top_eV": {"0": 1.58, "-1": 2.61}, "formation_energy_with_fermi_level_in_mid_gap_eV": 1.58, "growth_for_these_energies": {"favours_the_defect": "most", "chemical_potentials_from_elements_at_0_K_eV": {"C": 0.0, "P": -0.2}, "in_equilibrium_with": ["elemental C", "solid MnP from the Materials Project"]}, "unpaired_electrons": {"0": 1, "-1": 0}, "capture_of_a_carrier": {"charge_before": -1, "captures": "hole", "zero_phonon_line_eV": 1.03, "relaxation_energy_eV": 0.14, "mean_phonon_energy_meV": 49, "huang_rhys_factor": 3.0, "classical_barrier_to_nonradiative_capture_eV": 1.37, "emission_peak_if_radiative_eV": 0.89, "emission_width_at_300_K_eV": 0.23}}, "structure": {"cell": {"a": 5.096, "b": 10.503, "c": 10.859, "beta": 93.82}, "sites": [["Mn", "4a", 0, 0.1, 0], ["Mn", "4a", 0.2184, 0.2278, 0.2217], ["P", "4a", 0.0186, 0.1156, 0.7875], ["P", "4a", 0.0303, 0.4183, 0.7624], ["P", "4a", 0.1873, 0.4498, 0.9573], ["P", "4a", 0.1951, 0.2467, 0.4405], ["P", "4a", 0.2885, 0.0555, 0.5215], ["P", "4a", 0.3033, 0.2533, 0.021], ["P", "4a", 0.4135, 0.1199, 0.7113], ["P", "4a", 0.425, 0.4276, 0.6966]], "relaxed_in": "r²SCAN", "starting_structure": "a calculated one from the Materials Project"}, "ground_state": {"method": "r²SCAN", "program": "our DFT code", "energy_above_hull_meV_per_atom": 0, "magnetic_order": "none"}, "notes_on_the_results": {"notes": ["Charges from +1 to −1 were calculated, in a supercell of 80 atoms whose images lie 10.2 Å apart. There, at one mean-value k-point, away from Γ, VASP relaxed ten defect structures with PBEsol, and then, with r²SCAN, the best at each charge that the defect held. A relaxation stops, often at its first step in the second functional, once it is predicted to gain under 4 meV more in the first or 8 meV in the second, and that gain is counted. One that runs out of steps may have up to 50 meV left. The size correction (after Kumagai and Oba) uses a static permittivity of 20 to 23 by axis. Of three sites it is on the one that is lowest at a charge of −1, by 0.07 and 0.97 eV in PBEsol. Its other charges were started only there, and on another site its levels may differ. Of the eight sites that P has, only three were calculated.", "Aligned by the mean electrostatic potential, HSE06's valence-band top lies 0.72 eV below r²SCAN's, and its conduction-band bottom 0.25 eV above r²SCAN's, whose gap is 0.75 eV with the supercell's settings. Unless it is said below, a deep level stays put while those edges move, so its depth changes by that edge's shift.", "At a charge of −1, it has 3 P at 1.86 to 1.92 Å and 1 Mn at 2.39 Å, where P had 3 P at 2.19 to 2.23 Å and 1 Mn at 2.20 Å. At a charge of 0, with one unpaired electron and 67% of the atoms' spin on one Mn, it has 3 P at 1.87 to 1.92 Å and 1 Mn at 2.35 Å, where P had 3 P at 2.19 to 2.23 Å and 1 Mn at 2.20 Å.", "At a charge of −1 the defect can capture a hole from the valence-band top, which frees 1.03 eV. The atoms then move, by 0.8 amu^½ Å in mass-weighted distance, and give 0.14 eV to phonons, so the emission peaks at 0.89 eV. Of that relaxation, 0.02 eV is the correction for the cell's size, mostly for the ions' polarisation beyond it. The motion and its forces are only those within the cell. By the forces that set off that motion, the phonons' mean energy is 49 meV, and so the Huang–Rhys factor is 3.0. That makes the band 0.20 eV wide at half its height in the cold, and 0.23 eV at 300 K. The two states' parabolas cross 1.4 eV up, which is the classical barrier to capture without light. Any error in HSE06's gap passes into these energies. Stiff modes rule the phonons' mean energy, so the Huang–Rhys factor is a lower bound. In our tests in GaN, this method's emission peaks were 0.15 to 0.9 eV too low.", "Another form of this crystal is 1 meV per atom lower, so this one may be unstable to a distortion that this supercell can't hold.", "The remaining notes are on the crystal's structure and ground state.", "At its size, the gap in r²SCAN is typically 20 to 40% too narrow, by our tests, and can be under half the real one."]}, "run_times": {"this_property": ["Our DFT code, r²SCAN single point (20 atoms, 40 k-points): 15 s on 4 vCPUs (Intel Xeon 6975P-C).", "Our DFT code, HSE06 single point with band energies (20 atoms, 75 k-points, bands at 4 k-points): 14 min on 16 vCPUs (Intel Xeon).", "Our DFT code, r²SCAN single point with band energies (20 atoms, 75 k-points, bands at 4 k-points): 18 s on 4 vCPUs (Intel Xeon 6975P-C).", "Our DFT code, r²SCAN DFPT Γ-point phonons, permittivity and Born charges with their ground state (20 atoms, 144 k-points, further k-points of its own for the field's response): 8 s on one H100 GPU.", "pydefect, finite-size charge corrections, 10 runs: 2 to 5 s each on 4 vCPUs (AMD EPYC), summing to 30 s.", "Its runs, timed or not, include those on the perfect crystal, and any on an element, but not those behind its hull of competing phases."]}}